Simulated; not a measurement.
{"formula": "LiB13C2", "space_group": "Imma", "property": "Seebeck coefficient against doping and temperature", "of": {"carriers": "holes"}, "method": {"name": "Boltzmann equation at a constant relaxation time, on HSE06's bands with spin–orbit coupling, as our own script fitted them to its levels and r²SCAN's", "program": "The DFT code and BoltzTraP2 26.3.1", "known_error": "In our only tests with gaps over 1 eV in r²SCAN, on three oxides and TiCoSb, whose gaps reach 2.2 eV, it fell short of all 14 measured coefficients, typically by a third."}, "notes": ["BoltzTraP2 interpolated the bands from 326 k-points that symmetry leaves distinct, and misses further points near the edges by about 2 meV.", "Each mass is that of one parabolic band with as many holes and the same conductivity or Seebeck coefficient.", "The values without an axis are for grains of all orientations side by side.", "While one sign of carrier conducts, the coefficient depends on how the relaxation time changes with energy, and not on its length. The second set of values has scattering in proportion to the density of states, which in doped crystals missed measurements by more, nearly always falling short, and sometimes had the wrong sign.", "Doping only moves the Fermi level in the static crystal's bands, which is crude at 10²¹ per cm³. Phonon drag and polarons are left out, and whether the crystal can be so doped or so heated isn't calculated.", "The remaining notes are on the crystal's structure and ground state.", "The gap in r²SCAN is typically 20 to 30% too narrow, by our tests."], "values": {"net_doping_per_cm3": [1e+18, 1e+19, 1e+20, 1e+21], "seebeck_coefficient_microvolt_per_K": {"300 K": [532, 335, 143, 75], "600 K": [631, 434, 245, 131], "900 K": [718, 521, 329, 175]}, "seebeck_coefficient_with_scattering_by_density_of_states_microvolt_per_K": {"300 K": [511, 314, 122, -34], "600 K": [567, 369, 170, 6], "900 K": [615, 417, 220, 52]}, "seebeck_coefficient_by_axis_microvolt_per_K": {"a": {"300 K": [544, 346, 152, 72], "600 K": [640, 442, 252, 137], "900 K": [728, 531, 338, 185]}, "b": {"300 K": [510, 312, 124, 76], "600 K": [606, 408, 222, 116], "900 K": [691, 493, 303, 155]}, "c": {"300 K": [555, 356, 158, 76], "600 K": [650, 453, 261, 138], "900 K": [733, 536, 342, 182]}}, "conductivity_over_relaxation_time_1e18_per_ohm_m_s": {"300 K": [0.027, 0.27, 2.9, 24], "600 K": [0.028, 0.28, 2.8, 23], "900 K": [0.025, 0.25, 2.4, 21]}, "conductivity_over_relaxation_time_by_axis_1e18_per_ohm_m_s": {"a": {"300 K": [0.02, 0.2, 2.3, 19], "600 K": [0.022, 0.22, 2.3, 19], "900 K": [0.021, 0.21, 2.1, 19]}, "b": {"300 K": [0.036, 0.35, 3.4, 22], "600 K": [0.03, 0.3, 2.8, 20], "900 K": [0.024, 0.24, 2.3, 18]}, "c": {"300 K": [0.025, 0.26, 3.1, 30], "600 K": [0.03, 0.31, 3.2, 29], "900 K": [0.03, 0.3, 3.0, 27]}}, "fermi_level_below_the_valence_band_top_eV": {"300 K": [-0.1, -0.04, 0.05, 0.23], "600 K": [-0.25, -0.13, 0.01, 0.2], "900 K": [-0.43, -0.25, -0.07, 0.16]}, "conductivity_mass_in_electron_masses": {"300 K": [1.0, 1.0, 0.96, 1.2], "600 K": [1.0, 1.0, 1.0, 1.2], "900 K": [1.1, 1.1, 1.2, 1.3]}, "seebeck_mass_in_electron_masses": {"300 K": [1.4, 1.3, 1.2, 2.6], "600 K": [1.5, 1.5, 1.5, 2.5], "900 K": [1.9, 1.9, 2.0, 2.6]}, "highest_power_factor_over_relaxation_time_1e10_W_per_m_K2_s": {"300 K": 13, "600 K": 39, "900 K": 65}, "doping_at_that_power_factor_per_cm3": {"300 K": 1e+21, "600 K": 1e+21, "900 K": 1e+21}, "seebeck_coefficient_at_that_power_factor_microvolt_per_K": {"300 K": 75, "600 K": 131, "900 K": 175}, "with_a_coefficient_of_at_least_100_microvolt_per_K": {"highest_power_factor_over_relaxation_time_1e10_W_per_m_K2_s": {"300 K": 6.0}, "doping_at_that_power_factor_per_cm3": {"300 K": 1e+20}, "seebeck_coefficient_at_that_power_factor_microvolt_per_K": {"300 K": 143}}, "gap_of_these_bands_eV": 3.39}, "structure": {"cell": {"a": 5.664, "b": 10.81, "c": 8.028}, "sites": [["Li", "4e", 0, 0.25, 0.1962], ["B", "4e", 0, 0.25, 0.8641], ["B", "8h", 0, 0.0738, 0.6772], ["B", "8h", 0, 0.1667, 0.4878], ["B", "16j", 0.1604, 0.0689, 0.3408], ["B", "16j", 0.2469, 0.0717, 0.9485], ["C", "8h", 0, 0.1193, 0.8704]], "relaxed_in": "r²SCAN", "starting_structure": "a calculated one from the Materials Project"}, "ground_state": {"method": "r²SCAN", "program": "dft", "energy_above_hull_meV_per_atom": 0, "magnetic_order": "none"}, "notes_on_the_results": {"notes": ["The bands are r²SCAN's, corrected by a fit to HSE06's own levels at 50 k-points. Near the edges the fit misses a point that is left out of it by about 7 meV, on average.", "The bands have a gap of 3.39 eV, against a gap of 2.81 eV in r²SCAN with spin–orbit coupling.", "Within 0.3 eV of their top, the valence bands have maxima at the zone-boundary point k = (0, 1, 0) (one valley), at a point near k = (0.27, 0, 0.61) (4 valleys, 0.19 eV lower) and at Γ (one valley, 0.24 eV lower). Here k is in the reciprocal axes of the conventional cell. Valleys with a barrier of under 15 meV between them count as one.", "The highest power factor is sought among the dopings of 10¹⁷ to 10²¹ per cm³ that give the coefficient the carriers' own sign, and leave the Fermi level within 0.5 eV of the gap. At 300, 600 and 900 K it is still rising at one of those limits. At 300 K its coefficient is under 100 μV/K in size, so the carriers' own conduction of heat would leave a poor thermoelectric."]}, "run_times": {"this_property": ["r²SCAN+SOC single point with band energies, 7 runs (32 atoms, 45 k-points): from 7 s (bands at 8 k-points) to 43 s (bands at 94 k-points) on 16 vCPUs (AMD EPYC), summing to 2.9 min.", "Gaussian-process model of a hybrid's correction to the bands, 4 runs: 2 s each on 4 vCPUs (AMD EPYC), summing to 8 s.", "HSE06+SOC single point with band energies, 3 runs (32 atoms, 3×3×3 k-mesh, light settings): from 57 s (bands at 12 k-points) to 2.0 min (bands at 18 k-points) on 16 vCPUs (AMD EPYC), summing to 3.9 min.", "BoltzTraP2, band interpolation and Boltzmann transport (32 atoms, 11 bands, 326 irreducible k-points): 4 s on 4 vCPUs (AMD EPYC).", "BoltzTraP2, band interpolation and search for valleys (32 atoms, 11 bands, 326 irreducible k-points): 2 s on 4 vCPUs (AMD EPYC).", "Together these used 1.8 vCPU-hours."]}}